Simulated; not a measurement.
{"formula": "Ag3Cd2RuO6", "space_group": "C2/m", "property": "Mössbauer parameters", "of": {"nucleus": "99Ru"}, "method": {"name": "r²SCAN", "program": "dft", "known_error": "In our tests its isomer shifts missed 11 measured ones by 0.06 mm/s on average, of a range of 1.9."}, "notes": ["The parameters are for atoms at rest. Velocities are for the γ ray of 89.4 keV. The coupling is eQVzz, for the excited level's tabulated quadrupole moment Q of +231 mb (Stone, IAEA, INDC(NDS)-0833, 2021).", "The hyperfine field rests on the calculated magnetic order, leaves out its orbital and dipolar parts, which can be as large, and isn't given as a value. In our tests on two oxides, with parallel spins, it was 0.9 and 2.9 times the measured one.", "The isomer shift is against Ru metal, from the density at the nucleus by a straight line that is fitted to the measured shifts of 11 sites. Four of those are complex ions, which we calculated in salts of our own choice. We haven't compared this nucleus's calculated couplings with measured ones.", "The gradients are those of the magnetic state, whose order, uneven filling of the orbitals or slight distortion can give a site a gradient or an asymmetry that the structure's symmetry forbids.", "The gradient at Ru depends on how its open d shell is filled, which spin–orbit coupling, left out here, can change. In our tests on four salts of Fe with nearly degenerate d orbitals, the splittings were mostly 1.6 to 3 times too large.", "The remaining notes are on the crystal's structure and ground state.", "A non-collinear magnetic order, of which none was calculated, may be lower.", "r²SCAN can choose the wrong magnetic order, or give one to a crystal that really has none."], "caution": "The crystal's structure or ground state is in some doubt; see the notes after the results.", "structure": {"cell": {"a": 5.681, "b": 9.861, "c": 6.569, "beta": 107.57}, "sites": [["Ag", "2a", 0, 0, 0], ["Ag", "4g", 0, 0.3504, 0], ["Cd", "4h", 0, 0.1666, 0.5], ["Ru", "2d", 0, 0.5, 0.5], ["O", "4i", 0.151, 0, 0.3285], ["O", "8j", 0.084, 0.3553, 0.3292]], "relaxed_in": "r²SCAN", "starting_structure": "a calculated one from the Alexandria database"}, "values": {"sites": {"Ru": {"isomer_shift_mm_per_s": 0.04, "quadrupole_coupling_mm_per_s": 0.21, "Vzz_1e21_V_per_m2": 2.76, "asymmetry": 0.01, "Vzz_axis": "at 56° to its shortest bond (to O)", "contact_hyperfine_field_T": null}}}, "ground_state": {"method": "r²SCAN", "program": "dft", "energy_above_hull_meV_per_atom": 0, "magnetic_order": "antiferromagnetic"}, "notes_on_the_results": {"notes": ["At Ru the calculation gives a contact hyperfine field of size 48.1 T.", "By Löwdin's projections, Ru's d orbitals hold 5.91 electrons, and dxy + dx²−y² − (dxz + dyz)/2 − dz² is +0.02, with z along the axis of Vzz. These counts move charge from anions to cations, so they compare only between sites with like neighbours, and to about 0.03 electron. A positive imbalance makes Vzz more positive, but uneven p orbitals, which aren't counted, often outweigh it.", "The remaining notes are on the crystal's structure and ground state.", "Without a U, the gap in r²SCAN of a compound with moments on an open d shell can be several times too narrow.", "The ground state leaves out spin–orbit coupling, which is strong on Ru, and can change or remove the moments, and with them the order and any gap."]}, "run_times": {"this_property": ["r²SCAN single point with electric field gradients (24 atoms, 120 k-points, spin-polarised): 61 s on 16 vCPUs (Intel Xeon).", "r²SCAN single point (24 atoms, 120 k-points, spin-polarised): 87 s on 16 vCPUs (Intel Xeon).", "Together these used 39 vCPU-minutes."]}}